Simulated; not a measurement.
{"formula": "Cs3Cd2Br2Cl5", "space_group": "I4/mmm", "property": "effective masses", "method": {"name": "r²SCAN+rVV10 without spin–orbit coupling or phonons, as the bare bands' conductivity masses, averaged over each edge's carriers at 300 K", "program": "The DFT code and BoltzTraP2 26.3.1", "known_error": "In our tests against HSE06 with spin–orbit coupling, r²SCAN's mean masses were 8% off for the electrons of 12 semiconductors and 13% off for the holes of nine, which were mostly too light."}, "notes": ["A carrier's mass is the harmonic mean over directions.", "The distance to the next band is the least at one k-point, among the states within 0.1 eV of the edge.", "Coordinates of k are in the reciprocal axes of the conventional cell.", "The remaining notes are on the crystal's structure and ground state.", "The gap of a halide in r²SCAN+rVV10 is typically 25 to 35% too narrow, by our tests."], "structure": {"cell": {"a": 5.259, "c": 27.724}, "sites": [["Cs", "2a", 0, 0, 0], ["Cs", "4e", 0, 0, 0.1773], ["Cd", "4e", 0, 0, 0.405], ["Br", "4e", 0, 0, 0.3071], ["Cl", "2b", 0, 0, 0.5], ["Cl", "8g", 0, 0.5, 0.0912]], "relaxed_in": "r²SCAN+rVV10", "starting_structure": "a calculated one from the Alexandria database"}, "values": {"electron_mass_mₑ": 0.45, "electron_masses_by_direction_mₑ": {"in the ab plane": 0.36, "along c": 0.86}, "electron_density_of_states_mass_mₑ": 0.45, "effective_density_of_conduction_states_at_300_K_per_cm3": 7.7e+18, "conduction_bottom_at": "Γ", "distance_to_the_next_conduction_band_eV": 1.12, "hole_mass_mₑ": 2.7, "hole_masses_by_direction_mₑ": {"in the ab plane": 1.9, "along c": 16}, "hole_density_of_states_mass_mₑ": 5.9, "effective_density_of_valence_states_at_300_K_per_cm3": 3.6e+20, "valence_top_at": "zone-boundary point k = (0.5, 0.5, 0)", "distance_to_the_next_valence_band_eV": 0.09}, "ground_state": {"method": "r²SCAN+rVV10", "program": "dft", "energy_above_hull_meV_per_atom": 0, "magnetic_order": "none"}, "run_times": {"this_property": ["r²SCAN+rVV10 single point with band energies (12 atoms, 25 k-points, bands at 21 k-points): 23 s on 4 vCPUs (Intel Xeon).", "r²SCAN+rVV10 single point with band energies, 5 runs (12 atoms, 25 k-points): from 7 s (bands at 49 k-points) to 30 s (bands at 320 k-points) on 16 vCPUs, summing to 88 s.", "BoltzTraP2, band interpolation and Boltzmann transport (12 atoms, 10 bands, 402 irreducible k-points): 8 s on 4 vCPUs (AMD EPYC).", "Together these used 26 vCPU-minutes."]}}